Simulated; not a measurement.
{"formula": "Si", "space_group": "P6_3/mmc", "property": "relaxed structure and formation energy", "method": {"name": "r²SCAN", "program": "dft", "known_error": "On elements in our tests, it missed measured volumes by 1.5% on average. Its competing phases and elements may have used any of our builds. Put on one zero, their energies agreed within 0.13 meV per atom in nine of ten, but about one magnetic run in fifty ended in another state."}, "notes": ["A learned potential took the relaxation's first steps, and DFT finished it. No distortion of lower symmetry was looked for, except any that an order of spins or orbitals brings, so the crystal may be unstable against one.", "The hull is built from a list of measured and predicted phases of these elements, in the same method. Most of those were relaxed by a learned potential and then loosely by DFT, which in a few left the potential's cell as it was.", "A label such as Si1 counts that element's sites, in the structure's order.", "A crystal with this formula and space group has been made, but this one began from another, predicted structure, and needn't have the same arrangement of atoms.", "The formation energy is relative to diamond Si.", "The relaxed crystal is itself among the listed phases, one from the Materials Project.", "The gap in r²SCAN is typically 20 to 30% too narrow, by our tests."], "structure": {"cell": {"a": 10.374, "c": 16.983}, "sites": [["Si", "4e", 0, 0, 0.1817], ["Si", "4f", "1/3", "2/3", 0.1804], ["Si", "6h", 0.5348, 0.0696, 0.25], ["Si", "6h", 0.7977, 0.5954, 0.25], ["Si", "12k", 0.1235, 0.247, 0.6386], ["Si", "12k", 0.4579, 0.9158, 0.1353], ["Si", "24l", 0.0499, 0.3306, 0.0645]], "relaxed_in": "r²SCAN", "before_relaxation": {"source": "a calculated one from the Alexandria database", "space_group": "P6_3/mmc", "cell": {"a": 10.414, "c": 17.03}, "sites": [["Si", "4e", 0, 0, 0.1817], ["Si", "4f", "1/3", "2/3", 0.1803], ["Si", "6h", 0.5348, 0.0696, 0.25], ["Si", "6h", 0.7976, 0.5952, 0.25], ["Si", "12k", 0.1236, 0.2472, 0.6387], ["Si", "12k", 0.4578, 0.9156, 0.1353], ["Si", "24l", 0.0501, 0.3306, 0.0646]]}}, "values": {"formation_energy_eV_per_atom": 0.085, "energy_above_hull_meV_per_atom": 85, "cohesive_energy_eV_per_atom": 4.58, "band_gap_eV": 1.5, "gap_is_direct": true, "least_direct_gap_eV": 1.5, "density_g_per_cm3": 2.0, "volume_Å3_per_atom": 23.28, "magnetic_order": "none", "dimensions_of_bonding": 3, "is_polar": false, "nearest_neighbours_Å": {"Si–Si": 2.32}, "neighbours": {"Si1 and Si5": "4 Si at 2.32 to 2.36 Å [tetrahedron, angles 107 to 113°]", "Si2, Si3, Si4, Si6 and Si7": "4 Si at 2.36 to 2.39 Å [tetrahedron, angles 104 to 121°]"}}, "measured": ["Measured on Si (diamond cubic, Fd-3m): band gap 1.1 eV.", "Measured on Si (diamond structure, Fd-3m): band gap 1.1 eV (0 K).", "Measured on Si (diamond, Fd-3m): cohesive energy 4.64 eV per atom.", "Measured on Si (diamond, Fd-3m): cohesive energy 4.66 eV per atom (0 K).", "Measured on Si (Fd-3m): cohesive energy 450 kJ/mol, or 4.66 eV per atom (enthalpy of sublimation).", "Measured on Si (Fd-3m): density 2.3283 g/cm³ (293 K).", "Measured on Si (α): density 2.33 g/cm³ (298 K).", "Measured on Si (diamond cubic, Fd-3m): density 2329 kg/m³ (298 K).", "Measured on Si (phase not stated): smallest direct gap 3.4 eV (4.2 K, at Γ point).", "Measured on Si (Fd-3m): smallest direct gap 3.4 eV (300 K).", "Measured on Si (phase not stated): smallest direct gap 3.4 eV (4.2 K, at the Γ point).", "Measured on Si (Fd-3m): volume 20.02 Å³/atom (300 K, diffraction).", "Measured on Si (Fd-3m): volume 20.02 Å³/atom (298 K, diffraction)."], "notes_on_the_results": {"notes": ["Another structure of this formula, a measured one (COD 4104917) in space group Fd-3m, lies 85 meV per atom below the crystal. That structure has a formation energy of 0.000 eV per atom and 20.2 Å³ per atom, and is listed with 2 atoms in its primitive cell. On its own mesh of k-points, that structure's gap is 0.8 eV in r²SCAN (a full calculation, which looks between those k-points, may find it up to 1 eV narrower, or closed).", "No moments survive from a start with parallel spins.", "The band gap is direct, at Γ."]}, "run_times": {"relaxation_and_ground_state": ["The learned potential PET-MAD, first guess at the structure, which DFT may not use (68 atoms): 14 s on 4 vCPUs (AMD EPYC).", "r²SCAN single point, 2 runs (68 atoms): 19 s (48 k-points) and 24 s (18 k-points, spin-polarised) on 16 vCPUs (AMD EPYC).", "r²SCAN relaxation (68 atoms, 18 k-points, 5 steps): 20 s on 16 vCPUs (AMD EPYC).", "r²SCAN single point with band energies, 2 runs (68 atoms, 18 k-points): 23 s (bands at 8 k-points) and 26 s (bands at 24 k-points) on 16 vCPUs (AMD EPYC).", "Together these used 31 vCPU-minutes."]}}